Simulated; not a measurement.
{"formula": "Nb2Ir2GaSb", "space_group": "I-42d", "property": "electronic permittivity and Born charges", "method": {"name": "HSE06 perturbation theory, with the ions held, on the structure from r²SCAN", "program": "dft", "known_error": "In our tests of HSE06 on 19 crystals without moments, the electronic permittivity was typically 2% from the measured one, and at worst 35% too low."}, "notes": ["The structure's stability wasn't tested in HSE06.", "The values leave out spin–orbit coupling.", "The remaining notes are on the crystal's structure and ground state.", "In an intermetallic compound, boride, carbide or silicide of a transition metal, the gap in r²SCAN can be too wide as well as too narrow."], "caution": "Some of these results are doubtful; see the notes after them.", "structure": {"cell": {"a": 6.107, "c": 12.198}, "sites": [["Nb", "8c", 0, 0, 0.2445], ["Ir", "8d", 0.2458, 0.25, 0.125], ["Ga", "4a", 0, 0, 0], ["Sb", "4b", 0, 0, 0.5]], "relaxed_in": "r²SCAN", "starting_structure": "a calculated one from the Open Quantum Materials Database"}, "values": {"electronic_permittivity": null, "refractive_index": null, "principal_refractive_indices": null, "birefringence": null, "reflectance_below_the_gap": null, "electronic_polarisability_Å3_per_formula_unit": null, "electronic_permittivity_tensor": null, "born_charges_e": null}, "ground_state": {"method": "r²SCAN", "program": "dft", "energy_above_hull_meV_per_atom": 0, "magnetic_order": "none"}, "notes_on_the_results": {"notes": ["The numbers that follow are only as calculated, and are too unsure to count as results. The response to a field didn't converge with the k-points of our usual mesh, and no finer one was run.", "Electronic permittivity ε∞, with the ions held: 17.00 in the plane of a and b and 16.89 along c, with a mean of 16.96. Well below the gap and above the vibrations, the mean gives a refractive index of 4.119, and the birefringence is 0.013, with the lower index for a field along c.", "Born charges in e, as means over directions: Nb +4.61 (principal values +4.12, +4.54 and +5.18), Ir −6.38, Ga +1.56, Sb +1.97.", "Where the gap without exact exchange is narrow or closed, as it is here, HSE06's electronic permittivity can be far off."]}, "run_times": {"this_property": ["HSE06 single point (12 atoms, 32 k-points): 48 s on 16 vCPUs (Intel Xeon).", "HSE06 DFPT permittivity and Born charges with their ground state (12 atoms, 32 k-points): 12 min on 16 vCPUs (AMD EPYC).", "Together these used 3.5 vCPU-hours."]}}